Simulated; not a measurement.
{"formula": "SrNiAlSi2", "space_group": "I-4m2", "property": "orbital make-up of the electronic states", "method": {"name": "r²SCAN, with Löwdin's projections of the states", "program": "our DFT code", "known_error": "In our tests on 61 crystals, our DFT code and VASP agreed within 0.05 eV on a centre and 1 point on a share nine times in ten, but another choice of orbitals often changes a share by 10 to 60% of itself, and typically moves a centre by 0.1 eV, or by 0.3 for an early metal's d and 0.7 for a metal's p."}, "notes": ["Our DFT code projects the states on free atoms' orbitals, made orthogonal by Löwdin's method, and our own script averages over energy, so counts and shares are approximate.", "A shell's centre is the mean energy of the middle 80% of its filled states, over all its element's atoms, and its marks are the means around their 10% and 90% points. Its count includes its share of the bonds, so a formally empty shell has one too.", "Energies are from the Fermi level, and states are counted down to −12 eV, or −17 for Al 3p and Si 3p. A shell may have gaps between its marks, so its centre is a mean and needn't be a level. Weight in a distant band can pull a mark far out, and the centre too.", "Densities of states are of both spins, and are converged to about 5%, except beside narrow peaks and in dips. Those at the Fermi level are averaged over about 0.1 eV, so beside a steep edge they take in its tail.", "The rest of the states lies in shells that aren't named, such as most elements' outer s, or in no orbital, as between the atoms. Most metals' empty p shells aren't projected on, so their neighbours' counts and shares take in part of that weight.", "The empty d shell of Sr is projected on for the shares, and not for the counts.", "The d shell of Sr is wide enough to take in part of the neighbours' states, so its weight at the Fermi level can be too high."], "structure": {"cell": {"a": 4.104, "c": 10.445}, "sites": [["Sr", "2a", 0, 0, 0], ["Ni", "2c", 0, 0.5, 0.25], ["Al", "2d", 0, 0.5, 0.75], ["Si", "4e", 0, 0, 0.3799]], "relaxed_in": "r²SCAN", "starting_structure": "a calculated one from the Alexandria database"}, "values": {"filled_shells": {"Ni 3d": {"electrons_per_atom": 8.9, "centre_eV": -1.89, "lower_mark_eV": -3.2, "upper_mark_eV": -0.9}, "Al 3p": {"electrons_per_atom": 2.3, "centre_eV": -4.56, "lower_mark_eV": -9.2, "upper_mark_eV": -1.4}, "Si 3p": {"electrons_per_atom": 3.3, "centre_eV": -3.35, "lower_mark_eV": -6.5, "upper_mark_eV": -0.9}}, "states_at_the_fermi_level_per_eV_per_atom": 0.28, "mean_states_per_eV_per_atom_in_ranges_from_the_fermi_level": {"−1.5 to 0 eV": 0.64, "−0.3 to 0 eV": 0.29, "0 to 0.3 eV": 0.25, "0 to 1.5 eV": 0.31}, "shares_at_the_fermi_level_percent": {"Si 3p": 31, "Ni 3d": 30, "Sr 4d": 23, "Al 3p": 5, "the rest": 12}, "states_at_the_fermi_level_per_eV_per_atom_of_its_element": {"Sr 4d": 0.32, "Ni 3d": 0.41, "Al 3p": 0.069, "Si 3p": 0.21}}, "ground_state": {"method": "r²SCAN", "program": "our DFT code", "energy_above_hull_meV_per_atom": 64, "magnetic_order": "none"}, "notes_on_the_results": {"notes": ["Within 1.5 eV of the Fermi level the density of states, per eV and atom and averaged over about 0.1 eV, is highest (1.36) at the lower end of that range. Within 1.5 eV of the Fermi level it is lowest (0.15) at +0.55 eV."]}, "run_times": {"this_property": ["Our DFT code, r²SCAN single point with density of states, 2 runs (5 atoms, 9×9×9 k-mesh, 17×17×17 k-mesh for the density of states): 42 to 43 s each on 4 vCPUs (AMD EPYC).", "Of these, the runs added for the analysis of the shells (methods run: r²SCAN) used 2.8 vCPU-minutes.", "Of these, the runs added for the analysis of the Fermi level (methods run: r²SCAN) used 2.9 vCPU-minutes.", "A calculation may also rest on runs that weren't added for it."]}}